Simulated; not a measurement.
{"material": "amorphous Al₀.₇Zr₀.₃O₁N₀.₄₃ on GaN", "family": "amorphous insulators on GaN and silicon carbide", "design": {"channel": "GaN", "host": "Al", "guest": "Zr", "share": 0.3, "nitrogen": 0.3}, "what": "one periodic stack of amorphous Al₀.₇Zr₀.₃O₁N₀.₄₃ and GaN(0001), with two interfaces", "formula": "Al37Ga120Zr16H18N145O59", "method": "Quenched from the melt with the learned potential PET-MAD, and partly relaxed in r²SCAN with the channel's inner planes held. The barriers use this stack's line-up, HSE06 edges for the channel, and dielectric-dependent PBE0 edges for the vibrating glass. The channel is two mirrored halves, whose backs are capped with hydrogen and face each other across a gap.", "check_against_measurements": {"summary": "Barriers for holes were compared with 18 photoemission values from three groups, mostly of simple oxides on GaN. A change of insulator within one group's values was 0.63 eV off, against 1.03 eV for predicting no change, but among the metal oxides alone it was hardly better than predicting no change. Barriers for electrons failed the same check (1.6 eV off, no better than no change), and oxynitrides, the interface's own dipole and the other properties are unchecked.", "properties": {"barrier for holes": {"bar": "missed, with an error in a change of 0.63 eV, where 0.5 was allowed and predicting no change gives 1.03", "least_change_taken_as_resolved": "0.65 eV"}}, "failed": {"barrier for electrons": "an error in a change of 1.63 eV, against a bar of 0.50 and 1.60 for predicting no change"}}, "known_limit": "Against 12 measured cases on GaN and SiC, ten of this method's conduction edges were within about 0.8 eV, as often high as low. MgO's was about 3 eV too low, and that of an oxide of Al and Ti 1.5 eV too high. So a change in the barrier for electrons between insulators was no better than predicting none.", "caveats": ["By our own rule, a cell is partly crystallised if its cations' strongest Bragg peak is over half a perfect crystal's. Glassy ones have 0.15 to 0.4 of it, and some lie between.", "The hybrid's gaps of these glasses can miss those of real films by about 2 eV either way. Silica's is 9.9 eV against a measured 8.9 (Afanas'ev and Stesmans, 2000), and MgO's barriers on GaN are 2.3 eV for holes and 0.1 for electrons, against a measured 1.2 and 2.8 (Supardan and colleagues, 2019)."], "against_photoemission": "This very pair wasn't compared. In the check's Al₂O₃ on GaN, the insulator's conduction edge over the channel's valence edge is 0.13 eV above the median of 3 series of measurements (whose values span 0.8 eV), and the barrier for holes is within 0.1 eV of the median of 2 series of measurements (whose values span 0.8 eV). Nitrogen moves the valence edge, and this design may miss by another amount.", "quench_ps": 13.8, "partly_crystallised": false, "strongest_bragg_peak_of_the_cations": 0.221, "barriers_ev": {"electrons": 1.372, "holes": 0.47}, "r2scan_gap_at_one_k_point_ev": 1.621, "largest_force_left_ev_angstrom": 0.052, "structure_from_learned_potential": {"lattice_angstrom": [[9.567, 5.524, 0.0], [-9.567, 5.524, 0.0], [0.0, 0.0, 46.118]], "sites_fractional": [["Ga", 0.0052, 0.505, 0.6117], ["Ga", 0.1692, 0.8326, 0.6064], ["Ga", 0.0066, 0.0033, 0.6124], ["Ga", 0.1724, 0.3396, 0.6069], ["Ga", 0.348, 0.6716, 0.6093], ["Ga", 0.3323, 0.1641, 0.6093], ["Ga", 0.5033, 0.4977, 0.6075], ["Ga", 0.6748, 0.8412, 0.6106], ["Ga", 0.504, 0.002, 0.6077], ["Ga", 0.6687, 0.3354, 0.6062], ["Ga", 0.8375, 0.6712, 0.6073], ["Ga", 0.8382, 0.17, 0.6074], ["N", 0.1742, 0.6663, 0.5951], ["N", 0.3364, 0.0018, 0.5945], ["N", 0.1696, 0.1695, 0.5955], ["N", 0.3408, 0.504, 0.5939], ["N", 0.5097, 0.8393, 0.5941], ["N", 0.4985, 0.3303, 0.5938], ["N", 0.6683, 0.67, 0.5959], ["N", 0.8417, 0.0039, 0.5955], ["N", 0.6705, 0.1678, 0.5943], ["N", 0.8377, 0.5026, 0.5948], ["N", 0.0053, 0.8392, 0.5944], ["N", 0.0032, 0.3383, 0.5947], ["Ga", 0.1674, 0.6655, 0.5526], ["Ga", 0.3339, 0.0006, 0.552], ["Ga", 0.1665, 0.1662, 0.5527], ["Ga", 0.3343, 0.501, 0.5518], ["Ga", 0.5013, 0.8337, 0.5522], ["Ga", 0.499, 0.3326, 0.5517], ["Ga", 0.6667, 0.6676, 0.5526], ["Ga", 0.8348, 0.0001, 0.5529], ["Ga", 0.6671, 0.1663, 0.5518], ["Ga", 0.8349, 0.5006, 0.5523], ["Ga", 0.0009, 0.8351, 0.5522], ["Ga", 0.0003, 0.3346, 0.5523], ["N", 0.0, 0.5, 0.5382], ["N", 0.1667, 0.8333, 0.5382], ["N", 0.0, 0.0, 0.5382], ["N", 0.1667, 0.3333, 0.5382], ["N", 0.3333, 0.6667, 0.5382], ["N", 0.3333, 0.1667, 0.5382], ["N", 0.5, 0.5, 0.5382], ["N", 0.6667, 0.8333, 0.5382], ["N", 0.5, 0.0, 0.5382], ["N", 0.6667, 0.3333, 0.5382], ["N", 0.8333, 0.6667, 0.5382], ["N", 0.8333, 0.1667, 0.5382], ["Ga", 0.0, 0.5, 0.4958], ["Ga", 0.1667, 0.8333, 0.4958], ["Ga", 0.0, 0.0, 0.4958], ["Ga", 0.1667, 0.3333, 0.4958], ["Ga", 0.3333, 0.6667, 0.4958], ["Ga", 0.3333, 0.1667, 0.4958], ["Ga", 0.5, 0.5, 0.4958], ["Ga", 0.6667, 0.8333, 0.4958], ["Ga", 0.5, 0.0, 0.4958], ["Ga", 0.6667, 0.3333, 0.4958], ["Ga", 0.8333, 0.6667, 0.4958], ["Ga", 0.8333, 0.1667, 0.4958], ["N", 0.1667, 0.6667, 0.4819], ["N", 0.3333, 1.0, 0.4819], ["N", 0.1667, 0.1667, 0.4819], ["N", 0.3333, 0.5, 0.4819], ["N", 0.5, 0.8333, 0.4819], ["N", 0.5, 0.3333, 0.4819], ["N", 0.6667, 0.6667, 0.4819], ["N", 0.8333, 1.0, 0.4819], ["N", 0.6667, 0.1667, 0.4819], ["N", 0.8333, 0.5, 0.4819], ["N", 0.0, 0.8333, 0.4819], ["N", 1.0, 0.3333, 0.4819], ["Ga", 0.1667, 0.6667, 0.4394], ["Ga", 0.3333, 1.0, 0.4394], ["Ga", 0.1667, 0.1667, 0.4394], ["Ga", 0.3333, 0.5, 0.4394], ["Ga", 0.5, 0.8333, 0.4394], ["Ga", 0.5, 0.3333, 0.4394], ["Ga", 0.6667, 0.6667, 0.4394], ["Ga", 0.8333, 1.0, 0.4394], ["Ga", 0.6667, 0.1667, 0.4394], ["Ga", 0.8333, 0.5, 0.4394], ["Ga", 0.0, 0.8333, 0.4394], ["Ga", 1.0, 0.3333, 0.4394], ["N", 0.0, 0.5, 0.4256], ["N", 0.1667, 0.8333, 0.4256], ["N", 0.0, 0.0, 0.4256], ["N", 0.1667, 0.3333, 0.4256], ["N", 0.3333, 0.6667, 0.4256], ["N", 0.3333, 0.1667, 0.4256], ["N", 0.5, 0.5, 0.4256], ["N", 0.6667, 0.8333, 0.4256], ["N", 0.5, 0.0, 0.4256], ["N", 0.6667, 0.3333, 0.4256], ["N", 0.8333, 0.6667, 0.4256], ["N", 0.8333, 0.1667, 0.4256], ["Ga", 0.0, 0.5, 0.3831], ["Ga", 0.1667, 0.8333, 0.3831], ["Ga", 0.0, 0.0, 0.3831], ["Ga", 0.1667, 0.3333, 0.3831], ["Ga", 0.3333, 0.6667, 0.3831], ["Ga", 0.3333, 0.1667, 0.3831], ["Ga", 0.5, 0.5, 0.3831], ["Ga", 0.6667, 0.8333, 0.3831], ["Ga", 0.5, 0.0, 0.3831], ["Ga", 0.6667, 0.3333, 0.3831], ["Ga", 0.8333, 0.6667, 0.3831], ["Ga", 0.8333, 0.1667, 0.3831], ["N", 0.1667, 0.6667, 0.3692], ["N", 0.3333, 1.0, 0.3692], ["N", 0.1667, 0.1667, 0.3692], ["N", 0.3333, 0.5, 0.3692], ["N", 0.5, 0.8333, 0.3692], ["N", 0.5, 0.3333, 0.3692], ["N", 0.6667, 0.6667, 0.3692], ["N", 0.8333, 1.0, 0.3692], ["N", 0.6667, 0.1667, 0.3692], ["N", 0.8333, 0.5, 0.3692], ["N", 0.0, 0.8333, 0.3692], ["N", 1.0, 0.3333, 0.3692], ["H", 0.3333, 1.0, 0.3471], ["H", 0.1667, 0.1667, 0.3471], ["H", 0.3333, 0.5, 0.3471], ["H", 0.5, 0.8333, 0.3471], ["H", 0.6667, 0.6667, 0.3471], ["H", 0.6667, 0.1667, 0.3471], ["H", 0.8333, 0.5, 0.3471], ["H", 0.0, 0.8333, 0.3471], ["H", 1.0, 0.3333, 0.3471], ["Ga", 0.0054, 0.502, 0.0018], ["Ga", 0.1684, 0.8372, 0.9999], ["Ga", 0.0014, 0.0012, 0.0007], ["Ga", 0.1664, 0.3262, 0.9992], ["Ga", 0.3353, 0.6674, 0.0011], ["Ga", 0.3383, 0.1651, 0.999], ["Ga", 0.5032, 0.4952, 0.0004], ["Ga", 0.6677, 0.8309, 0.9987], ["Ga", 0.5021, 0.999, 0.9999], ["Ga", 0.6725, 0.3302, 0.001], ["Ga", 0.8344, 0.6683, 0.9999], ["Ga", 0.8321, 0.1656, 0.9996], ["N", 0.1708, 0.6712, 0.0142], ["N", 0.3362, 1.0, 0.0138], ["N", 0.1715, 0.1646, 0.0136], ["N", 0.3337, 0.4969, 0.0127], ["N", 0.5021, 0.8325, 0.0137], ["N", 0.5029, 0.3302, 0.014], ["N", 0.6653, 0.6641, 0.014], ["N", 0.8342, 0.9995, 0.0138], ["N", 0.6671, 0.1623, 0.0148], ["N", 0.8372, 0.5017, 0.0145], ["N", 0.0016, 0.8349, 0.0141], ["N", 0.0025, 0.3317, 0.0131], ["Ga", 0.1674, 0.6679, 0.0566], ["Ga", 0.3339, 0.0002, 0.0561], ["Ga", 0.1676, 0.1663, 0.0562], ["Ga", 0.3335, 0.4994, 0.0559], ["Ga", 0.5009, 0.8337, 0.0561], ["Ga", 0.5002, 0.3327, 0.0563], ["Ga", 0.6666, 0.6667, 0.0562], ["Ga", 0.8331, 0.9997, 0.056], ["Ga", 0.6667, 0.1659, 0.0566], ["Ga", 0.8336, 0.5005, 0.0565], ["Ga", 0.0002, 0.8335, 0.0563], ["Ga", 0.0001, 0.3326, 0.0561], ["N", 0.0, 0.5, 0.0702], ["N", 0.1667, 0.8333, 0.0702], ["N", 0.0, 0.0, 0.0702], ["N", 0.1667, 0.3333, 0.0702], ["N", 0.3333, 0.6667, 0.0702], ["N", 0.3333, 0.1667, 0.0702], ["N", 0.5, 0.5, 0.0702], ["N", 0.6667, 0.8333, 0.0702], ["N", 0.5, 0.0, 0.0702], ["N", 0.6667, 0.3333, 0.0702], ["N", 0.8333, 0.6667, 0.0702], ["N", 0.8333, 0.1667, 0.0702], ["Ga", 0.0, 0.5, 0.1126], ["Ga", 0.1667, 0.8333, 0.1126], ["Ga", 0.0, 0.0, 0.1126], ["Ga", 0.1667, 0.3333, 0.1126], ["Ga", 0.3333, 0.6667, 0.1126], ["Ga", 0.3333, 0.1667, 0.1126], ["Ga", 0.5, 0.5, 0.1126], ["Ga", 0.6667, 0.8333, 0.1126], ["Ga", 0.5, 0.0, 0.1126], ["Ga", 0.6667, 0.3333, 0.1126], ["Ga", 0.8333, 0.6667, 0.1126], ["Ga", 0.8333, 0.1667, 0.1126], ["N", 0.1667, 0.6667, 0.1265], ["N", 0.3333, 1.0, 0.1265], ["N", 0.1667, 0.1667, 0.1265], ["N", 0.3333, 0.5, 0.1265], ["N", 0.5, 0.8333, 0.1265], ["N", 0.5, 0.3333, 0.1265], ["N", 0.6667, 0.6667, 0.1265], ["N", 0.8333, 1.0, 0.1265], ["N", 0.6667, 0.1667, 0.1265], ["N", 0.8333, 0.5, 0.1265], ["N", 0.0, 0.8333, 0.1265], ["N", 1.0, 0.3333, 0.1265], ["Ga", 0.1667, 0.6667, 0.1689], ["Ga", 0.3333, 1.0, 0.1689], ["Ga", 0.1667, 0.1667, 0.1689], ["Ga", 0.3333, 0.5, 0.1689], ["Ga", 0.5, 0.8333, 0.1689], ["Ga", 0.5, 0.3333, 0.1689], ["Ga", 0.6667, 0.6667, 0.1689], ["Ga", 0.8333, 1.0, 0.1689], ["Ga", 0.6667, 0.1667, 0.1689], ["Ga", 0.8333, 0.5, 0.1689], ["Ga", 0.0, 0.8333, 0.1689], ["Ga", 1.0, 0.3333, 0.1689], ["N", 0.0, 0.5, 0.1828], ["N", 0.1667, 0.8333, 0.1828], ["N", 0.0, 0.0, 0.1828], ["N", 0.1667, 0.3333, 0.1828], ["N", 0.3333, 0.6667, 0.1828], ["N", 0.3333, 0.1667, 0.1828], ["N", 0.5, 0.5, 0.1828], ["N", 0.6667, 0.8333, 0.1828], ["N", 0.5, 0.0, 0.1828], ["N", 0.6667, 0.3333, 0.1828], ["N", 0.8333, 0.6667, 0.1828], ["N", 0.8333, 0.1667, 0.1828], ["Ga", 0.0, 0.5, 0.2253], ["Ga", 0.1667, 0.8333, 0.2253], ["Ga", 0.0, 0.0, 0.2253], ["Ga", 0.1667, 0.3333, 0.2253], ["Ga", 0.3333, 0.6667, 0.2253], ["Ga", 0.3333, 0.1667, 0.2253], ["Ga", 0.5, 0.5, 0.2253], ["Ga", 0.6667, 0.8333, 0.2253], ["Ga", 0.5, 0.0, 0.2253], ["Ga", 0.6667, 0.3333, 0.2253], ["Ga", 0.8333, 0.6667, 0.2253], ["Ga", 0.8333, 0.1667, 0.2253], ["N", 0.1667, 0.6667, 0.2391], ["N", 0.3333, 1.0, 0.2391], ["N", 0.1667, 0.1667, 0.2391], ["N", 0.3333, 0.5, 0.2391], ["N", 0.5, 0.8333, 0.2391], ["N", 0.5, 0.3333, 0.2391], ["N", 0.6667, 0.6667, 0.2391], ["N", 0.8333, 1.0, 0.2391], ["N", 0.6667, 0.1667, 0.2391], ["N", 0.8333, 0.5, 0.2391], ["N", 0.0, 0.8333, 0.2391], ["N", 1.0, 0.3333, 0.2391], ["H", 0.3333, 1.0, 0.2613], ["H", 0.1667, 0.1667, 0.2613], ["H", 0.3333, 0.5, 0.2613], ["H", 0.5, 0.8333, 0.2613], ["H", 0.6667, 0.6667, 0.2613], ["H", 0.6667, 0.1667, 0.2613], ["H", 0.8333, 0.5, 0.2613], ["H", 0.0, 0.8333, 0.2613], ["H", 1.0, 0.3333, 0.2613], ["O", 0.4189, 0.4919, 0.8635], ["Zr", 0.3658, 0.9567, 0.7793], ["O", 0.4144, 0.6118, 0.758], ["Al", 0.3571, 0.6029, 0.8804], ["Al", 0.3313, 0.8217, 0.6589], ["O", 0.3279, 0.659, 0.96], ["O", 0.1372, 0.3528, 0.7442], ["O", 0.5639, 0.5352, 0.8083], ["N", 0.4925, 0.6659, 0.9115], ["N", 0.7474, 0.5643, 0.8581], ["Zr", 0.3341, 0.4914, 0.9373], ["Al", 0.015, 0.3468, 0.6625], ["O", 0.857, 0.6888, 0.6466], ["O", 0.1805, 0.3842, 0.6464], ["Al", 0.8677, 0.006, 0.7691], ["Al", 0.4712, 0.5778, 0.7234], ["Al", 0.3677, 0.0225, 0.9359], ["N", 0.541, 0.2698, 0.6996], ["Zr", 0.663, 0.18, 0.675], ["N", 0.3317, 0.8643, 0.9111], ["O", 0.1731, 0.8631, 0.9593], ["O", 0.3494, 0.0282, 0.7388], ["O", 0.181, 0.3087, 0.959], ["O", 0.2238, 0.1535, 0.705], ["Al", 0.7806, 0.8857, 0.8271], ["Zr", 0.8484, 0.5065, 0.9412], ["Al", 0.0077, 0.8486, 0.9395], ["N", 0.704, 0.0216, 0.9119], ["O", 0.4503, 0.1559, 0.8045], ["O", 0.6065, 0.7523, 0.843], ["Zr", 0.9826, 0.6654, 0.6709], ["Zr", 0.7191, 0.4046, 0.73], ["Zr", 0.873, 0.0291, 0.6778], ["O", 0.8472, 0.1936, 0.649], ["Al", 0.2509, 0.4632, 0.7717], ["Al", 0.2664, 0.8418, 0.8706], ["O", 0.4593, 0.2677, 0.8625], ["Al", 0.3286, 0.3088, 0.8731], ["O", 0.5789, 0.7119, 0.6971], ["O", 0.3969, 0.3023, 0.7506], ["O", 0.8606, 0.8646, 0.7081], ["Al", 0.1619, 0.584, 0.831], ["O", 0.1802, 0.8248, 0.6474], ["O", 0.4903, 0.9838, 0.6485], ["Al", 0.992, 0.8543, 0.7296], ["O", 0.3277, 0.1544, 0.6516], ["O", 0.0225, 0.6165, 0.8195], ["Al", 0.1879, 0.2973, 0.7106], ["N", 0.003, 0.5046, 0.6538], ["O", 0.8919, 0.9447, 0.8605], ["O", 0.5287, 0.1798, 0.9183], ["N", 0.0143, 0.2436, 0.6946], ["O", 0.9926, 0.1608, 0.9131], ["O", 0.1705, 0.2166, 0.8552], ["O", 0.0959, 0.4275, 0.8515], ["Al", 0.956, 0.2994, 0.7273], ["O", 0.2634, 0.3477, 0.7978], ["Zr", 0.4668, 0.3399, 0.7892], ["N", 0.8926, 0.2605, 0.808], ["Al", 0.486, 0.3127, 0.6637], ["Al", 0.6606, 0.059, 0.7345], ["O", 0.5154, 0.9194, 0.7515], ["Al", 0.4835, 0.1444, 0.8421], ["N", 0.8763, 0.7752, 0.8131], ["Al", 0.523, 0.7917, 0.7727], ["O", 0.9623, 0.047, 0.8055], ["O", 0.2168, 0.7633, 0.7532], ["N", 0.0871, 0.8209, 0.8638], ["Al", 0.1442, 0.1629, 0.932], ["O", 0.1396, 0.0082, 0.9146], ["Al", 0.5282, 0.3207, 0.9425], ["N", 0.6733, 0.838, 0.9578], ["O", 0.0216, 0.5275, 0.9617], ["N", 0.6858, 0.3262, 0.9607], ["O", 0.6649, 0.2324, 0.8489], ["O", 0.418, 0.9691, 0.8498], ["O", 0.1861, 0.9226, 0.7952], ["O", 0.6264, 0.3072, 0.6452], ["Al", 0.3484, 0.5097, 0.6629], ["O", 0.6486, 0.4711, 0.9173], ["O", 0.3631, 0.8272, 0.6958], ["Zr", 0.0753, 0.2609, 0.8232], ["Al", 0.5555, 0.8367, 0.6756], ["Zr", 0.0076, 0.3464, 0.8926], ["Al", 0.4947, 0.8466, 0.8374], ["Al", 0.0307, 0.9269, 0.7959], ["N", 0.0195, 0.017, 0.6536], ["N", 0.1978, 0.5196, 0.9082], ["O", 0.6784, 0.9875, 0.8324], ["N", 0.9239, 0.4303, 0.752], ["O", 0.4726, 0.4579, 0.6481], ["N", 0.843, 0.6839, 0.9591], ["Zr", 0.1778, 0.6832, 0.9318], ["Al", 0.2636, 0.8616, 0.7197], ["O", 0.3603, 0.1663, 0.9577], ["N", 0.8417, 0.1323, 0.7495], ["N", 0.6621, 0.0135, 0.6957], ["N", 0.3889, 0.6912, 0.6508], ["O", 0.9233, 0.701, 0.7553], ["Zr", 0.5265, 0.8593, 0.9291], ["Al", 0.8457, 0.0311, 0.8873], ["O", 0.0109, 0.6923, 0.9192], ["O", 0.4954, 0.4679, 0.9592], ["O", 0.1768, 0.54, 0.794], ["O", 0.8119, 0.5847, 0.7004], ["Al", 0.5921, 0.5863, 0.8457], ["Al", 0.3834, 0.1885, 0.7226], ["Al", 0.7011, 0.1887, 0.9331], ["O", 0.8916, 0.1808, 0.8641], ["O", 0.653, 0.2045, 0.7535], ["Al", 0.0116, 0.9117, 0.8835], ["O", 0.0008, 0.0142, 0.9595], ["N", 0.8648, 0.8631, 0.9132], ["O", 0.6351, 0.5902, 0.7353], ["Al", 0.9352, 0.6918, 0.8412], ["O", 0.8097, 0.3102, 0.7036], ["O", 0.0024, 0.9653, 0.7587], ["Al", 0.7271, 0.6891, 0.7037], ["Al", 0.1698, 0.0301, 0.674], ["Zr", 0.6814, 0.3845, 0.8794], ["O", 0.7011, 0.8821, 0.6507], ["Zr", 0.0413, 0.6129, 0.7732], ["Al", 0.8195, 0.2611, 0.7735], ["Zr", 0.735, 0.6596, 0.7798], ["O", 0.4324, 0.8283, 0.8007], ["O", 0.4893, 0.9902, 0.9591], ["O", 0.6705, 0.4384, 0.7733], ["N", 0.7048, 0.8363, 0.7802], ["Al", 0.8333, 0.0061, 0.9423], ["Zr", 0.695, 0.692, 0.93], ["N", 0.3155, 0.7057, 0.8546], ["N", 0.1139, 0.8611, 0.7012], ["Al", 0.7736, 0.1695, 0.8366], ["N", 0.3421, 0.4537, 0.7], ["O", 0.2984, 0.3071, 0.9115], ["O", 0.8154, 0.1494, 0.9595], ["N", 0.8371, 0.3626, 0.9061]]}, "structure_after_r2scan": {"lattice_angstrom": [[9.567, 5.524, 0.0], [-9.567, 5.524, 0.0], [0.0, 0.0, 46.118]], "sites_fractional": [["Ga", 0.0019, 0.5045, 0.6116], ["Ga", 0.1654, 0.8316, 0.6064], ["Ga", 0.0028, 0.003, 0.6124], ["Ga", 0.1691, 0.3389, 0.607], ["Ga", 0.3445, 0.6712, 0.6093], ["Ga", 0.3289, 0.1629, 0.6094], ["Ga", 0.4998, 0.4969, 0.6077], ["Ga", 0.6714, 0.8409, 0.6104], ["Ga", 0.5002, 0.0005, 0.608], ["Ga", 0.6647, 0.3341, 0.6065], ["Ga", 0.8346, 0.6705, 0.6068], ["Ga", 0.8345, 0.1691, 0.6076], ["N", 0.1711, 0.6658, 0.5949], ["N", 0.3333, 0.0009, 0.5945], ["N", 0.167, 0.1692, 0.5955], ["N", 0.3376, 0.5034, 0.5939], ["N", 0.5067, 0.8386, 0.594], ["N", 0.4953, 0.3297, 0.5938], ["N", 0.665, 0.6694, 0.5958], ["N", 0.8384, 0.0035, 0.5954], ["N", 0.6669, 0.1668, 0.5945], ["N", 0.8339, 0.5013, 0.5947], ["N", 0.0025, 0.8388, 0.5942], ["N", 1.0, 0.3372, 0.5947], ["Ga", 0.1671, 0.6655, 0.5527], ["Ga", 0.3336, 0.0006, 0.5521], ["Ga", 0.1662, 0.1663, 0.5528], ["Ga", 0.3339, 0.501, 0.5519], ["Ga", 0.5011, 0.8338, 0.5522], ["Ga", 0.4986, 0.3325, 0.5518], ["Ga", 0.6661, 0.6675, 0.5526], ["Ga", 0.8345, 0.0001, 0.5529], ["Ga", 0.6666, 0.1661, 0.552], ["Ga", 0.8344, 0.5003, 0.5523], ["Ga", 0.0007, 0.8352, 0.5522], ["Ga", 0.9999, 0.3345, 0.5524], ["N", 0.0, 0.5, 0.5382], ["N", 0.1667, 0.8333, 0.5382], ["N", 0.0, 0.0, 0.5382], ["N", 0.1667, 0.3333, 0.5382], ["N", 0.3333, 0.6667, 0.5382], ["N", 0.3333, 0.1667, 0.5382], ["N", 0.5, 0.5, 0.5382], ["N", 0.6667, 0.8333, 0.5382], ["N", 0.5, 0.0, 0.5382], ["N", 0.6667, 0.3333, 0.5382], ["N", 0.8333, 0.6667, 0.5382], ["N", 0.8333, 0.1667, 0.5382], ["Ga", 0.0, 0.5, 0.4958], ["Ga", 0.1667, 0.8333, 0.4958], ["Ga", 0.0, 0.0, 0.4958], ["Ga", 0.1667, 0.3333, 0.4958], ["Ga", 0.3333, 0.6667, 0.4958], ["Ga", 0.3333, 0.1667, 0.4958], ["Ga", 0.5, 0.5, 0.4958], ["Ga", 0.6667, 0.8333, 0.4958], ["Ga", 0.5, 0.0, 0.4958], ["Ga", 0.6667, 0.3333, 0.4958], ["Ga", 0.8333, 0.6667, 0.4958], ["Ga", 0.8333, 0.1667, 0.4958], ["N", 0.1667, 0.6667, 0.4819], ["N", 0.3333, 1.0, 0.4819], ["N", 0.1667, 0.1667, 0.4819], ["N", 0.3333, 0.5, 0.4819], ["N", 0.5, 0.8333, 0.4819], ["N", 0.5, 0.3333, 0.4819], ["N", 0.6667, 0.6667, 0.4819], ["N", 0.8333, 1.0, 0.4819], ["N", 0.6667, 0.1667, 0.4819], ["N", 0.8333, 0.5, 0.4819], ["N", 0.0, 0.8333, 0.4819], ["N", 1.0, 0.3333, 0.4819], ["Ga", 0.1667, 0.6667, 0.4394], ["Ga", 0.3333, 1.0, 0.4394], ["Ga", 0.1667, 0.1667, 0.4394], ["Ga", 0.3333, 0.5, 0.4394], ["Ga", 0.5, 0.8333, 0.4394], ["Ga", 0.5, 0.3333, 0.4394], ["Ga", 0.6667, 0.6667, 0.4394], ["Ga", 0.8333, 1.0, 0.4394], ["Ga", 0.6667, 0.1667, 0.4394], ["Ga", 0.8333, 0.5, 0.4394], ["Ga", 0.0, 0.8333, 0.4394], ["Ga", 1.0, 0.3333, 0.4394], ["N", 0.0, 0.5, 0.4256], ["N", 0.1667, 0.8333, 0.4256], ["N", 0.0, 0.0, 0.4256], ["N", 0.1667, 0.3333, 0.4256], ["N", 0.3333, 0.6667, 0.4256], ["N", 0.3333, 0.1667, 0.4256], ["N", 0.5, 0.5, 0.4256], ["N", 0.6667, 0.8333, 0.4256], ["N", 0.5, 0.0, 0.4256], ["N", 0.6667, 0.3333, 0.4256], ["N", 0.8333, 0.6667, 0.4256], ["N", 0.8333, 0.1667, 0.4256], ["Ga", 0.0, 0.5, 0.3831], ["Ga", 0.1667, 0.8333, 0.3831], ["Ga", 0.0, 0.0, 0.3831], ["Ga", 0.1667, 0.3333, 0.3831], ["Ga", 0.3333, 0.6667, 0.3831], ["Ga", 0.3333, 0.1667, 0.3831], ["Ga", 0.5, 0.5, 0.3831], ["Ga", 0.6667, 0.8333, 0.3831], ["Ga", 0.5, 0.0, 0.3831], ["Ga", 0.6667, 0.3333, 0.3831], ["Ga", 0.8333, 0.6667, 0.3831], ["Ga", 0.8333, 0.1667, 0.3831], ["N", 0.1667, 0.6667, 0.3692], ["N", 0.3333, 1.0, 0.3692], ["N", 0.1667, 0.1667, 0.3692], ["N", 0.3333, 0.5, 0.3692], ["N", 0.5, 0.8333, 0.3692], ["N", 0.5, 0.3333, 0.3692], ["N", 0.6667, 0.6667, 0.3692], ["N", 0.8333, 1.0, 0.3692], ["N", 0.6667, 0.1667, 0.3692], ["N", 0.8333, 0.5, 0.3692], ["N", 0.0, 0.8333, 0.3692], ["N", 1.0, 0.3333, 0.3692], ["H", 0.3333, 1.0, 0.3471], ["H", 0.1667, 0.1667, 0.3471], ["H", 0.3333, 0.5, 0.3471], ["H", 0.5, 0.8333, 0.3471], ["H", 0.6667, 0.6667, 0.3471], ["H", 0.6667, 0.1667, 0.3471], ["H", 0.8333, 0.5, 0.3471], ["H", 0.0, 0.8333, 0.3471], ["H", 1.0, 0.3333, 0.3471], ["Ga", 0.0008, 0.5003, 0.0011], ["Ga", 0.1658, 0.8372, 0.9998], ["Ga", 0.9977, 0.9999, 0.0006], ["Ga", 0.1629, 0.3251, 0.9992], ["Ga", 0.3318, 0.6658, 0.0006], ["Ga", 0.3346, 0.1645, 0.9991], ["Ga", 0.4997, 0.4942, 1.0], ["Ga", 0.6636, 0.8286, 0.9983], ["Ga", 0.4996, 0.9984, 0.0003], ["Ga", 0.6693, 0.3292, 0.0005], ["Ga", 0.8306, 0.666, 0.9993], ["Ga", 0.8285, 0.1628, 0.0001], ["N", 0.1672, 0.6697, 0.0137], ["N", 0.3341, 0.9995, 0.0138], ["N", 0.168, 0.1635, 0.0137], ["N", 0.3305, 0.496, 0.0126], ["N", 0.4984, 0.8314, 0.0135], ["N", 0.5, 0.3296, 0.0139], ["N", 0.6624, 0.6627, 0.0138], ["N", 0.8306, 0.9969, 0.0139], ["N", 0.6644, 0.1618, 0.015], ["N", 0.834, 0.5, 0.0143], ["N", 0.9987, 0.8337, 0.0138], ["N", 0.9991, 0.3305, 0.013], ["Ga", 0.1669, 0.6677, 0.0562], ["Ga", 0.3337, 0.0003, 0.0561], ["Ga", 0.1672, 0.1661, 0.0561], ["Ga", 0.3332, 0.4993, 0.0558], ["Ga", 0.5005, 0.8336, 0.056], ["Ga", 0.5001, 0.3328, 0.0561], ["Ga", 0.6663, 0.6665, 0.056], ["Ga", 0.8326, 0.9993, 0.0561], ["Ga", 0.6663, 0.166, 0.0567], ["Ga", 0.8331, 0.5004, 0.0563], ["Ga", 0.9996, 0.8332, 0.0561], ["Ga", 0.9998, 0.3326, 0.0559], ["N", 0.0, 0.5, 0.0702], ["N", 0.1667, 0.8333, 0.0702], ["N", 0.0, 0.0, 0.0702], ["N", 0.1667, 0.3333, 0.0702], ["N", 0.3333, 0.6667, 0.0702], ["N", 0.3333, 0.1667, 0.0702], ["N", 0.5, 0.5, 0.0702], ["N", 0.6667, 0.8333, 0.0702], ["N", 0.5, 0.0, 0.0702], ["N", 0.6667, 0.3333, 0.0702], ["N", 0.8333, 0.6667, 0.0702], ["N", 0.8333, 0.1667, 0.0702], ["Ga", 0.0, 0.5, 0.1126], ["Ga", 0.1667, 0.8333, 0.1126], ["Ga", 0.0, 0.0, 0.1126], ["Ga", 0.1667, 0.3333, 0.1126], ["Ga", 0.3333, 0.6667, 0.1126], ["Ga", 0.3333, 0.1667, 0.1126], ["Ga", 0.5, 0.5, 0.1126], ["Ga", 0.6667, 0.8333, 0.1126], ["Ga", 0.5, 0.0, 0.1126], ["Ga", 0.6667, 0.3333, 0.1126], ["Ga", 0.8333, 0.6667, 0.1126], ["Ga", 0.8333, 0.1667, 0.1126], ["N", 0.1667, 0.6667, 0.1265], ["N", 0.3333, 1.0, 0.1265], ["N", 0.1667, 0.1667, 0.1265], ["N", 0.3333, 0.5, 0.1265], ["N", 0.5, 0.8333, 0.1265], ["N", 0.5, 0.3333, 0.1265], ["N", 0.6667, 0.6667, 0.1265], ["N", 0.8333, 1.0, 0.1265], ["N", 0.6667, 0.1667, 0.1265], ["N", 0.8333, 0.5, 0.1265], ["N", 0.0, 0.8333, 0.1265], ["N", 1.0, 0.3333, 0.1265], ["Ga", 0.1667, 0.6667, 0.1689], ["Ga", 0.3333, 1.0, 0.1689], ["Ga", 0.1667, 0.1667, 0.1689], ["Ga", 0.3333, 0.5, 0.1689], ["Ga", 0.5, 0.8333, 0.1689], ["Ga", 0.5, 0.3333, 0.1689], ["Ga", 0.6667, 0.6667, 0.1689], ["Ga", 0.8333, 1.0, 0.1689], ["Ga", 0.6667, 0.1667, 0.1689], ["Ga", 0.8333, 0.5, 0.1689], ["Ga", 0.0, 0.8333, 0.1689], ["Ga", 1.0, 0.3333, 0.1689], ["N", 0.0, 0.5, 0.1828], ["N", 0.1667, 0.8333, 0.1828], ["N", 0.0, 0.0, 0.1828], ["N", 0.1667, 0.3333, 0.1828], ["N", 0.3333, 0.6667, 0.1828], ["N", 0.3333, 0.1667, 0.1828], ["N", 0.5, 0.5, 0.1828], ["N", 0.6667, 0.8333, 0.1828], ["N", 0.5, 0.0, 0.1828], ["N", 0.6667, 0.3333, 0.1828], ["N", 0.8333, 0.6667, 0.1828], ["N", 0.8333, 0.1667, 0.1828], ["Ga", 0.0, 0.5, 0.2253], ["Ga", 0.1667, 0.8333, 0.2253], ["Ga", 0.0, 0.0, 0.2253], ["Ga", 0.1667, 0.3333, 0.2253], ["Ga", 0.3333, 0.6667, 0.2253], ["Ga", 0.3333, 0.1667, 0.2253], ["Ga", 0.5, 0.5, 0.2253], ["Ga", 0.6667, 0.8333, 0.2253], ["Ga", 0.5, 0.0, 0.2253], ["Ga", 0.6667, 0.3333, 0.2253], ["Ga", 0.8333, 0.6667, 0.2253], ["Ga", 0.8333, 0.1667, 0.2253], ["N", 0.1667, 0.6667, 0.2391], ["N", 0.3333, 1.0, 0.2391], ["N", 0.1667, 0.1667, 0.2391], ["N", 0.3333, 0.5, 0.2391], ["N", 0.5, 0.8333, 0.2391], ["N", 0.5, 0.3333, 0.2391], ["N", 0.6667, 0.6667, 0.2391], ["N", 0.8333, 1.0, 0.2391], ["N", 0.6667, 0.1667, 0.2391], ["N", 0.8333, 0.5, 0.2391], ["N", 0.0, 0.8333, 0.2391], ["N", 1.0, 0.3333, 0.2391], ["H", 0.3333, 1.0, 0.2613], ["H", 0.1667, 0.1667, 0.2613], ["H", 0.3333, 0.5, 0.2613], ["H", 0.5, 0.8333, 0.2613], ["H", 0.6667, 0.6667, 0.2613], ["H", 0.6667, 0.1667, 0.2613], ["H", 0.8333, 0.5, 0.2613], ["H", 0.0, 0.8333, 0.2613], ["H", 1.0, 0.3333, 0.2613], ["O", 0.4019, 0.4872, 0.8628], ["Zr", 0.3519, 0.9535, 0.7796], ["O", 0.4033, 0.6109, 0.758], ["Al", 0.3434, 0.5992, 0.8797], ["Al", 0.3232, 0.8198, 0.6592], ["O", 0.3224, 0.6579, 0.9596], ["O", 0.1272, 0.355, 0.744], ["O", 0.5494, 0.5334, 0.8081], ["N", 0.4831, 0.6595, 0.9106], ["N", 0.7321, 0.5654, 0.8574], ["Zr", 0.3241, 0.4848, 0.9366], ["Al", 0.0079, 0.3463, 0.6626], ["O", 0.8537, 0.6887, 0.646], ["O", 0.1736, 0.3837, 0.6462], ["Al", 0.8555, 0.0049, 0.7695], ["Al", 0.4611, 0.5777, 0.7234], ["Al", 0.3464, 0.0144, 0.936], ["N", 0.5313, 0.2684, 0.6998], ["Zr", 0.6564, 0.1809, 0.6756], ["N", 0.3214, 0.8589, 0.9113], ["O", 0.1726, 0.8666, 0.9593], ["O", 0.3382, 0.0262, 0.7389], ["O", 0.1712, 0.3059, 0.9589], ["O", 0.2148, 0.154, 0.705], ["Al", 0.7655, 0.8836, 0.8271], ["Zr", 0.839, 0.5001, 0.9393], ["Al", 0.9986, 0.8448, 0.9394], ["N", 0.6878, 0.0145, 0.9124], ["O", 0.4364, 0.1518, 0.8041], ["O", 0.59, 0.7493, 0.8425], ["Zr", 0.9741, 0.663, 0.6711], ["Zr", 0.7101, 0.4055, 0.7305], ["Zr", 0.866, 0.0293, 0.6782], ["O", 0.8413, 0.1932, 0.6488], ["Al", 0.2392, 0.4642, 0.7718], ["Al", 0.2527, 0.8403, 0.8707], ["O", 0.4435, 0.2652, 0.8615], ["Al", 0.3134, 0.3047, 0.8725], ["O", 0.5702, 0.7114, 0.6969], ["O", 0.385, 0.3008, 0.7509], ["O", 0.8506, 0.8637, 0.7081], ["Al", 0.1496, 0.5831, 0.8309], ["O", 0.1717, 0.82, 0.6471], ["O", 0.4828, 0.9804, 0.6485], ["Al", 0.9809, 0.8524, 0.73], ["O", 0.3191, 0.1518, 0.6515], ["O", 0.0085, 0.6133, 0.82], ["Al", 0.1792, 0.2981, 0.7111], ["N", 0.9952, 0.5032, 0.6535], ["O", 0.8756, 0.9421, 0.8608], ["O", 0.51, 0.1707, 0.9186], ["N", 0.0054, 0.2431, 0.6947], ["O", 0.9777, 0.1553, 0.9134], ["O", 0.1532, 0.2106, 0.8554], ["O", 0.0893, 0.4264, 0.851], ["Al", 0.9456, 0.2984, 0.7276], ["O", 0.249, 0.3465, 0.7975], ["Zr", 0.4542, 0.3374, 0.7896], ["N", 0.8818, 0.2601, 0.808], ["Al", 0.4769, 0.3102, 0.664], ["Al", 0.6495, 0.0571, 0.7349], ["O", 0.5036, 0.9178, 0.7514], ["Al", 0.4692, 0.1424, 0.842], ["N", 0.8628, 0.7724, 0.8129], ["Al", 0.5104, 0.7908, 0.7728], ["O", 0.949, 0.0438, 0.8057], ["O", 0.2024, 0.7605, 0.753], ["N", 0.0744, 0.821, 0.8635], ["Al", 0.1299, 0.159, 0.9319], ["O", 0.13, 0.0052, 0.915], ["Al", 0.517, 0.3142, 0.942], ["N", 0.6616, 0.8298, 0.9575], ["O", 0.0101, 0.5205, 0.961], ["N", 0.6753, 0.3177, 0.96], ["O", 0.651, 0.2321, 0.8479], ["O", 0.4038, 0.9678, 0.85], ["O", 0.1712, 0.9179, 0.795], ["O", 0.6164, 0.3027, 0.6452], ["Al", 0.3413, 0.509, 0.663], ["O", 0.6365, 0.4649, 0.9171], ["O", 0.3503, 0.8243, 0.6961], ["Zr", 0.0627, 0.258, 0.8227], ["Al", 0.5494, 0.8373, 0.6752], ["Zr", 0.9987, 0.3483, 0.8915], ["Al", 0.4805, 0.8454, 0.8375], ["Al", 0.0172, 0.9242, 0.7961], ["N", 0.0108, 0.0171, 0.6535], ["N", 0.1906, 0.5176, 0.9079], ["O", 0.6644, 0.9863, 0.8325], ["N", 0.9118, 0.4295, 0.7519], ["O", 0.4644, 0.4554, 0.6479], ["N", 0.8352, 0.6786, 0.9587], ["Zr", 0.1678, 0.6773, 0.9314], ["Al", 0.252, 0.8597, 0.7199], ["O", 0.3508, 0.164, 0.9581], ["N", 0.831, 0.1317, 0.7496], ["N", 0.6535, 0.0128, 0.6957], ["N", 0.3828, 0.6906, 0.6507], ["O", 0.909, 0.6974, 0.7548], ["Zr", 0.5114, 0.8461, 0.9282], ["Al", 0.8311, 0.0316, 0.8872], ["O", 0.0054, 0.6947, 0.9196], ["O", 0.487, 0.4648, 0.959], ["O", 0.1653, 0.5419, 0.7937], ["O", 0.801, 0.5835, 0.6999], ["Al", 0.5756, 0.5837, 0.8456], ["Al", 0.3732, 0.1872, 0.7232], ["Al", 0.6554, 0.1515, 0.9395], ["O", 0.8758, 0.1804, 0.8643], ["O", 0.6425, 0.2045, 0.7531], ["Al", 0.9985, 0.9104, 0.8834], ["O", 0.9913, 0.0102, 0.9595], ["N", 0.8545, 0.8599, 0.9133], ["O", 0.6235, 0.5873, 0.7352], ["Al", 0.9221, 0.6907, 0.8413], ["O", 0.8021, 0.3114, 0.7035], ["O", 0.9902, 0.9637, 0.7588], ["Al", 0.7173, 0.6879, 0.7041], ["Al", 0.1601, 0.0302, 0.6744], ["Zr", 0.674, 0.3872, 0.8783], ["O", 0.6951, 0.8844, 0.6503], ["Zr", 0.0277, 0.612, 0.7737], ["Al", 0.8079, 0.2603, 0.7736], ["Zr", 0.7211, 0.6579, 0.7803], ["O", 0.4188, 0.8264, 0.8008], ["O", 0.4935, 0.0002, 0.9587], ["O", 0.6576, 0.4362, 0.7736], ["N", 0.6927, 0.8358, 0.7803], ["Al", 0.8216, 0.9994, 0.942], ["Zr", 0.6864, 0.6873, 0.9297], ["N", 0.3022, 0.7047, 0.8547], ["N", 0.1034, 0.8609, 0.7011], ["Al", 0.7601, 0.1686, 0.8364], ["N", 0.3325, 0.4536, 0.6999], ["O", 0.2852, 0.3027, 0.9111], ["O", 0.7983, 0.1366, 0.9606], ["N", 0.8476, 0.3955, 0.9009]]}, "definitions": "The barrier for holes is the channel's valence edge less the insulator's, and that for electrons is the insulator's conduction edge less the channel's. By our own rule, the glass's valence edge passes over one filled level for every 20 anions, which in oxides usually puts it 0.2 to 0.7 eV under the highest, and with nitrogen can put it further. Its conduction edge passes over up to as many empty levels that are spread over fewer than ten atoms.", "run_times": ["r²SCAN and HSE06 on the channel's crystal (4 atoms): 11 s on 16 vCPUs (Intel Xeon).", "melt, quench and vibrations of the glass with PET-MAD, 6 runs (122 atoms): 2,554 to 2,665 s each on 4 vCPUs (AMD EPYC).", "r²SCAN relaxation of the glass in the DFT code, 6 runs (122 atoms): 115 to 336 s each on 16 vCPUs (AMD EPYC, Intel Xeon).", "levels of the glass in the DFT code, once with HSE06 and twice with dielectric-dependent PBE0, 6 runs (122 atoms): 195 to 319 s each on 16 vCPUs (AMD EPYC, Intel Xeon).", "melt and quench of the insulator on the channel with PET-MAD, 10 runs (305 atoms): 1,423 to 2,037 s each on 16 vCPUs (AMD EPYC).", "r²SCAN relaxation of the stack in the DFT code, 10 runs (395 atoms): 333 to 900 s each on 16 vCPUs (AMD EPYC, Intel Xeon)."]}